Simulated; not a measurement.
{"material": "amorphous Zr₅₃Ni₃₀Hf₁₇", "family": "amorphous metals", "design": {"base": "Zr", "second": "Ni", "second_percent": 30, "third": "Hf", "third_percent": 17, "fourth": null, "fourth_percent": 0}, "nominal_atomic_percent": {"Hf": 17.0, "Ni": 30.0, "Zr": 53.0}, "method": "One cell of this glass, which learned potentials quenched from the melt and DFT then relaxed. One cell's values scatter about the glass's. So fast a quench leaves more disorder than a real glass has, and the composition may really crystallise or unmix. VASP then calculated the cells in r²SCAN at one k-point, without spin. A cell counts as relaxed if no force is over 0.15 eV/Å. For the moduli, our DFT code relaxed the atoms of this cell further, to a tolerance of 0.01 eV/Å, in r²SCAN at one k-point, at VASP's volume and with spin treated as in VASP. No atom moved by more than 0.15 Å. Our DFT code then relaxed the atoms again under each of six strains, at ±1%. A cell gives no moduli if an atom then moves by over 0.15 Å. One k-point is coarse for a metal, so a finer mesh could move the moduli either way. The moduli are Voigt's averages, an upper bound. Neighbours are counted within the mean of their solid-angle shells, and their means are over the atoms. The mean bond length averages each kind of bond's median. The formation energy is from the elements' crystals and molecules, whose runs had their own cutoff and k-meshes, with no correction.", "check_against_measurements": {"summary": "Against measurements on amorphous metals, this method's mean error, and its root-mean-square error in a change, were: density 3% high and 9% (31 cases); Young's modulus 9% low and 17% (58 cases, and 2 with no value). Over amorphous materials of all sorts, they were 1% high and 2% for 50 bond lengths, and 1% high and 13% for 53 coordination numbers. No formation energy or thermal conductivity was compared. Magnetisations were compared almost only for alloys rich in Fe, Co and Ni. The spins start parallel, so a dilute alloy can keep a moment here and really be no ferromagnet, as Co₄₅Y₅₅ did, with 0.12 T. Moduli for which DFT relaxed the atoms under strain, as here, weren't compared with measurements. In those that were, a learned potential proposed how the atoms shift, which relaxes them less fully, and so gives stiffer values. So this record's method is probably further below measured moduli, on average, than that comparison shows.", "properties": {"density": {"bar": "missed, with an error in a change of 9%, against a bar of 5.5% and 80% for predicting no change", "least_change_taken_as_resolved": "10%"}, "Young's modulus": {"bar": "unchecked", "least_change_taken_as_resolved": "22%"}}}, "atoms_in_the_cell": {"Hf": 17, "Ni": 30, "Zr": 53}, "density_g_per_cm3": 8.379, "youngs_modulus_gpa": 55.246, "mean_coordination": 12.54, "mean_bond_length_angstrom": 3.015, "formation_energy_ev_per_atom": -0.165, "bulk_modulus_gpa": 114.559, "shear_modulus_gpa": 19.458, "failures": [], "structure_from_the_learned_potential": {"cubic_cell_side_angstrom": 12.407, "positions_angstrom": {"Hf": [[9.835, 12.294, 2.973], [3.436, 6.07, 11.94], [6.186, 1.735, 8.774], [3.74, 8.365, 3.898], [10.713, 7.612, 11.613], [3.685, 8.513, 9.741], [1.018, 6.971, 10.253], [0.079, 0.749, 8.918], [6.87, 11.492, 10.573], [6.26, 4.88, 5.243], [11.27, 2.403, 11.441], [10.822, 8.161, 5.078], [0.029, 9.839, 10.263], [10.98, 7.866, 8.361], [6.455, 5.286, 11.931], [4.765, 12.287, 6.899], [6.603, 4.943, 8.288]], "Ni": [[9.492, 2.154, 4.757], [7.339, 2.966, 4.047], [9.582, 10.596, 4.878], [11.745, 4.262, 2.282], [7.696, 10.86, 3.279], [11.196, 6.008, 6.583], [1.681, 2.7, 7.676], [10.653, 2.582, 8.923], [8.051, 7.16, 0.669], [2.099, 9.472, 11.509], [6.125, 2.459, 6.308], [11.22, 12.118, 11.077], [4.879, 10.901, 9.077], [9.19, 5.211, 7.768], [7.576, 3.105, 0.602], [5.48, 6.702, 9.917], [3.175, 6.04, 9.091], [1.825, 0.852, 3.617], [0.645, 7.982, 0.337], [5.546, 11.959, 4.106], [10.22, 9.532, 2.847], [7.066, 11.592, 7.925], [3.697, 8.412, 0.675], [6.393, 11.677, 0.587], [3.678, 9.586, 6.877], [1.816, 3.303, 5.259], [5.931, 7.302, 4.483], [1.659, 8.342, 8.134], [0.282, 8.543, 3.025], [10.922, 11.085, 8.709]], "Zr": [[0.208, 5.437, 4.375], [6.837, 1.073, 2.366], [10.837, 6.925, 2.169], [4.41, 3.986, 10.078], [9.329, 9.899, 10.373], [4.402, 1.993, 4.439], [2.369, 10.978, 8.716], [0.205, 5.058, 0.076], [8.114, 7.195, 6.533], [10.976, 5.07, 9.624], [3.163, 11.129, 4.613], [1.932, 3.411, 2.571], [1.362, 5.636, 7.316], [9.549, 5.021, 0.028], [5.709, 1.706, 11.873], [2.582, 2.85, 12.223], [9.196, 0.503, 9.147], [12.394, 0.861, 1.514], [8.445, 9.871, 0.856], [1.394, 12.334, 11.622], [3.253, 1.237, 9.505], [12.372, 11.035, 3.966], [9.643, 4.967, 4.732], [8.34, 6.797, 9.964], [3.96, 3.641, 7.118], [8.552, 2.873, 7.046], [9.672, 2.78, 2.105], [9.064, 10.13, 7.188], [8.309, 3.276, 10.32], [8.07, 8.154, 3.446], [11.932, 2.169, 4.095], [4.09, 11.123, 11.671], [2.072, 10.182, 1.688], [9.012, 0.508, 12.374], [10.677, 0.341, 6.24], [1.886, 6.638, 2.125], [4.949, 3.684, 1.761], [5.238, 6.759, 2.02], [11.547, 10.251, 0.8], [1.626, 0.692, 6.23], [7.602, 0.297, 5.47], [0.029, 10.3, 6.943], [6.193, 9.744, 5.523], [1.283, 3.766, 9.844], [3.649, 0.656, 1.776], [3.352, 5.407, 4.487], [6.106, 8.491, 11.777], [6.527, 8.971, 8.584], [1.493, 8.183, 5.518], [11.725, 3.331, 6.812], [7.632, 5.159, 2.466], [5.366, 10.101, 2.237], [4.464, 7.047, 6.92]]}}, "structure_relaxed_by_dft": {"cubic_cell_side_angstrom": 12.404, "positions_angstrom": {"Hf": [[9.793, 12.34, 2.934], [3.371, 5.92, 12.0], [6.202, 1.854, 8.724], [3.745, 8.413, 4.04], [10.663, 7.705, 11.607], [3.612, 8.515, 9.894], [0.974, 6.957, 10.405], [0.108, 0.744, 8.861], [6.741, 11.541, 10.439], [6.307, 4.915, 5.245], [11.194, 2.396, 11.416], [10.735, 8.198, 5.054], [12.399, 9.825, 10.241], [11.19, 7.868, 8.208], [6.375, 5.251, 11.874], [4.817, 12.187, 6.926], [6.616, 5.027, 8.36]], "Ni": [[9.461, 2.149, 4.712], [7.35, 2.938, 4.081], [9.613, 10.645, 4.904], [11.649, 4.302, 2.359], [7.739, 10.825, 3.244], [11.285, 6.041, 6.529], [1.91, 2.65, 7.805], [10.692, 2.533, 8.884], [7.966, 7.16, 0.696], [2.01, 9.549, 11.578], [6.193, 2.482, 6.278], [11.212, 12.146, 11.026], [4.733, 10.781, 9.085], [9.242, 5.257, 7.652], [7.672, 3.091, 0.521], [5.419, 6.681, 9.918], [3.114, 6.09, 9.197], [1.817, 0.924, 3.586], [0.581, 8.013, 0.412], [5.542, 11.892, 4.087], [10.212, 9.597, 2.861], [7.109, 11.614, 7.892], [3.676, 8.352, 0.57], [6.543, 11.594, 0.509], [3.829, 9.566, 6.846], [1.87, 3.269, 5.315], [5.901, 7.312, 4.506], [1.651, 8.25, 8.204], [0.322, 8.571, 3.066], [10.936, 11.105, 8.69]], "Zr": [[0.263, 5.454, 4.397], [6.811, 1.062, 2.376], [10.867, 6.989, 2.17], [4.277, 3.96, 9.997], [9.3, 9.995, 10.417], [4.373, 1.922, 4.512], [2.263, 10.852, 8.5], [0.144, 4.976, 0.149], [8.137, 7.199, 6.552], [10.924, 5.02, 9.574], [3.153, 11.163, 4.661], [1.973, 3.496, 2.631], [1.423, 5.64, 7.367], [9.495, 5.159, 12.389], [5.779, 1.729, 11.885], [2.55, 2.754, 12.26], [9.153, 0.48, 9.114], [12.373, 0.934, 1.518], [8.502, 9.757, 0.901], [1.326, 12.263, 11.64], [3.298, 1.109, 9.551], [12.375, 11.099, 3.852], [9.681, 4.98, 4.695], [8.344, 6.904, 9.914], [4.053, 3.72, 7.057], [8.616, 2.924, 7.087], [9.673, 2.746, 2.019], [9.069, 10.09, 7.226], [8.328, 3.289, 10.312], [8.065, 7.969, 3.39], [11.914, 2.198, 4.089], [4.091, 11.17, 11.696], [2.159, 10.138, 1.704], [8.948, 0.459, 12.349], [10.658, 0.397, 6.214], [1.891, 6.685, 2.15], [4.947, 3.628, 1.798], [5.186, 6.744, 2.045], [11.534, 10.305, 0.773], [1.645, 0.721, 6.222], [7.56, 0.331, 5.47], [12.296, 10.374, 6.772], [6.352, 9.738, 5.464], [1.236, 3.746, 9.897], [3.663, 0.65, 1.815], [3.338, 5.491, 4.57], [6.091, 8.48, 11.788], [6.445, 8.898, 8.551], [1.379, 8.177, 5.575], [11.932, 3.285, 6.843], [7.563, 5.006, 2.43], [5.415, 10.1, 2.19], [4.452, 7.028, 6.982]]}}, "run_times": ["tight r²SCAN relaxation in our DFT code, 6 runs (100 atoms): 62 to 291 s each on 16 vCPUs (AMD EPYC, Intel Xeon).", "r²SCAN relaxations in our DFT code at a strain of each sign, 26 runs (100 atoms): 106 to 267 s each on 16 vCPUs (AMD EPYC, Intel Xeon)."]}